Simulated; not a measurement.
{"formula": "Ba3SrAu3", "space_group": "P2_1/m", "property": "Bader charges", "method": {"name": "r²SCAN, with Bader's analysis of the density", "program": "our DFT code", "known_error": "In our tests on over 100 crystals, our DFT code's and VASP's mean charges of an element differed by 0.01 e in the median, and by about 0.3 e at most, in perchlorates, where our DFT code's match a calculation with all the electrons."}, "notes": ["Sites are numbered by element in the order of the structure's list, and are given only where an element's atoms differ by 0.05 e or more.", "A Bader charge is not an oxidation state: in a salt it's usually smaller, and in an alloy it also counts how the atoms share the space.", "Our own script averages the atoms' charges, and gives any maximum of the density on a bond between two like atoms of a non-metal or metalloid to those atoms.", "Electrons between the atoms, as in an electride, count as an atom's unless the density has a maximum there.", "The values leave out spin–orbit coupling."], "structure": {"cell": {"a": 9.273, "b": 4.671, "c": 13.129, "beta": 90.88}, "sites": [["Ba", "2e", 0.1081, 0.25, 0.1289], ["Ba", "2e", 0.6303, 0.25, 0.1294], ["Ba", "2e", 0.6294, 0.25, 0.6169], ["Sr", "2e", 0.1265, 0.25, 0.6248], ["Au", "2e", 0.1147, 0.25, 0.3796], ["Au", "2e", 0.1337, 0.25, 0.875], ["Au", "2e", 0.6292, 0.25, 0.3722]], "relaxed_in": "r²SCAN", "starting_structure": "a calculated one from the Alexandria database"}, "values": {"mean_charges_e": {"Ba": 0.99, "Sr": 1.39, "Au": -1.45}, "charges_of_unlike_sites_e": {"Ba1": 1.03, "Ba2": 0.76, "Ba3": 1.17, "Au1": -1.4, "Au2": -1.53, "Au3": -1.42}, "mean_basin_volumes_Å3": {"Ba": 41.5, "Sr": 21.6, "Au": 46.0}}, "ground_state": {"method": "r²SCAN", "program": "our DFT code", "energy_above_hull_meV_per_atom": 44, "magnetic_order": "none"}, "run_times": {"this_property": ["Our DFT code, r²SCAN single point with Bader charges (14 atoms, 168 k-points): 53 s on 16 vCPUs (Intel Xeon)."]}}